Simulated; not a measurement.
{"material": "amorphous Sb₁₈Si₁₁S₇₁", "family": "chalcogenide glasses", "design": {"Ge": 0, "As": 0, "Sb": 18, "Si": 11, "Ga": 0, "chalcogens": {"S": 100}}, "nominal_atomic_percent": {"Sb": 18, "Si": 11, "S": 71.0}, "method": "Two learned potentials were used, both NEPs fitted to r²SCAN-D3. The second is the first, fitted further with 1,739 structures of Sb with S, Se or Te. The first cooled 16 melts of about 400 atoms from 1400 K at 0.5 K/ps in LAMMPS. The second cooled 16 melts of about 400 atoms from 1400 K at 0.5 K/ps in LAMMPS. The melts were cooled under 0.1 GPa, which was then released. The density and the number density are the first potential's, at 300 K, over the 16 of its glasses that stayed amorphous. The neighbours are the second's, at 300 K, over the 16 of its own that stayed amorphous, and its density is given apart, as that hasn't been compared with measurements. The mean coordination counts an atom's neighbours, which lie within 1.18 times the sum of the covalent radii. The neighbours are counted in the same way. The rest are means over small cells of about 78 atoms, which the second potential quenched faster, at its own density. r²SCAN-D3 in the DFT code relaxed the atoms without spin, with the volume held, and HSE06 was run on the result. A gap lies between a cell's highest filled and lowest empty levels at Γ. The gap without tail states leaves about four orbitals per hundred atoms out of each band. The formation energy is from the elements' crystals, with no correction. The quench is many orders of magnitude faster than any real melt's, and the glass has no hydrogen or pores, so a deposited film may be denser or lighter. This composition may crystallise or unmix when it is really melted. The potentials' structures are approximate, which can leave the gaps a little too narrow, and the second's haven't been compared with measurements. No glass with Sb and without Ge was compared with measurements. In such selenides the first potential has given Sb four Se at 2.72 Å, where measured Ge–Ga–Sb–Se glasses have three at 2.58 Å, so its network, and with it the density, may be an artefact.", "check_against_measurements": {"summary": "This method's density was compared with 44 bulk chalcogenide glasses. It was 5% low on average and 12% low at worst, and a change between any two was off by 4.4% (root mean square). Between like glasses of one series it did no better than keeping the volume of an atom constant. The error follows the composition, for a reason that is unchecked. Ge–As–Se glasses with at most 25% Ge and at least 60% Se were 6 to 10% too light and GeS₂ 12%, while selenides with 33 to 40% Ge were within 2%, glasses with Ga within about 3%, and tellurides 0 to 5% too light. The number density is the same quantity over the known mean mass, so it has the same errors. No deposited film was compared, and nor was any gap, formation energy or coordination number.", "properties": {"density": {"bar": "met", "least_change_taken_as_resolved": "13%"}, "number density": {"bar": "met", "least_change_taken_as_resolved": "13%"}}}, "density_g_per_cm3": {"mean": 2.842, "standard_error": 0.007}, "atoms_per_nm3": {"mean": 35.827, "standard_error": 0.09}, "mean_coordination": {"mean": 2.406, "standard_error": 0.002}, "formation_energy_ev_per_atom": {"mean": -0.294, "standard_error": 0.004}, "r2scan_gap_ev": null, "r2scan_gap_without_tail_states_ev": {"mean": 2.314, "standard_error": 0.058}, "hse06_gap_ev": null, "hse06_gap_without_tail_states_ev": {"mean": 2.931, "standard_error": 0.061}, "each_glass_density_g_per_cm3": [2.834, 2.865, 2.876, 2.858, 2.783, 2.833, 2.905, 2.843, 2.826, 2.824, 2.821, 2.835, 2.827, 2.861, 2.862, 2.816], "neighbours": {"Sb": {"Si": {"number": 0.001, "distance_angstrom": 2.939}, "S": {"number": 3.041, "distance_angstrom": 2.492}}, "Si": {"Sb": {"number": 0.001, "distance_angstrom": 2.939}, "Si": {"number": 0.011, "distance_angstrom": 2.588}, "S": {"number": 4.0, "distance_angstrom": 2.131}}, "S": {"Sb": {"number": 0.771, "distance_angstrom": 2.492}, "Si": {"number": 0.62, "distance_angstrom": 2.131}, "S": {"number": 0.605, "distance_angstrom": 2.06}}}, "small_cells": {"asked": 6, "relaxed": 6, "with_hse06": 6, "whose_relaxation_ended_early": 0, "with_crystalline_order": 0}, "second_potentials_density_g_per_cm3": {"mean": 2.791, "standard_error": 0.005}, "notes_on_the_results": {"why_null": "Values of r2scan_gap_ev and hse06_gap_ev that aren't known to be sound are left out."}, "run_times": ["the first learned potential's quench at 0.5 K/ps in LAMMPS, 4 melts to a run, 4 runs (400 atoms): 5,468 to 6,046 s each on 4 vCPUs (AMD EPYC).", "the second learned potential's quench at 0.5 K/ps in LAMMPS, 16 melts to a run: 6,981 s on 16 vCPUs (AMD EPYC).", "the second learned potential's quench of small cells in LAMMPS, 6 cells to a run: 140 s on 8 vCPUs (AMD EPYC).", "r²SCAN-D3 relaxation of the atoms in the DFT code, 6 cells to a run: 800 s on 16 vCPUs (Intel Xeon).", "HSE06 single point, 6 cells to a run: 104 s on 16 vCPUs (Intel Xeon).", "r²SCAN-D3 single point, 6 cells to a run: 271 s on 16 vCPUs (Intel Xeon)."]}